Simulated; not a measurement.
{"material": "amorphous SiO₂/largely crystalline HfO₂ with an oxide layer of 50% La and 50% Ta", "family": "dipole layers between amorphous silica and largely crystalline hafnia", "design": {"dopant": "La", "codopant": "Ta", "share": 50}, "added_cations_1e14_per_cm2": {"La": 3.63, "Ta": 3.63}, "method": "Learned potentials made this structure. NEP89 quenched the two films, and PET-MAD relaxed them, and then, with every mass set to 25 u, melted the middle of the stack at 5000 K, held it at 3200 K for 4.5 ps, cooled it to 1400 K in 9 ps and then to 100 K, and relaxed it. r²SCAN at 500 eV (PAW, Γ point, dipole correction) then relaxed it for up to 12 steps, towards 0.12 eV/Å. Atoms tagged 0 stayed where the potentials put them, and those tagged 2 moved as one body. The undoped stacks' and crystalline oxides' values were calculated beforehand in the DFT code, with the same PAW files. A threshold shift is the vacuum step of a blank, which is the same stack with a layer of HfO₂, less this stack's.", "check_against_measurements": "This method missed its check: for six elements, differences between mean shifts were 0.32 V off, where 0.25 was allowed and predicting no change gives 0.44. That supports a large change's direction, and not its size. The other quantities are unchecked.", "limits": "There is no silicon channel, gate metal or fixed charge, and the layer was put at the interface by hand. The potentials have no explicit long-range electrostatics. PET-MAD's energies favour large dipoles more than r²SCAN's do, so it probably exaggerates differences between layers. The slab's free faces can set its gap. The melt's height is fixed by an assumed volume for each oxide, which the added thickness mostly repeats.", "note": "This is one small glass. Its step scatters from glass to glass by 0.6 to 1.2 V, depending on the layer, so only the mean of many is a prediction. A state's shares are as the DFT code divides it among the atoms, and another division would give other shares.", "zero_of_the_shifts": "The blank only adds HfO₂ to HfO₂, which should shift nothing, yet its vacuum step lies 0.26 ± 0.05 V from that of the stack with no layer, for an unknown cause. So the zero of these shifts is unsure by about that much, and those from the blank were mostly more negative than the measured ones.", "threshold_shift_of_all_cells_V": {"mean": -0.384, "standard_error": 0.066, "cells": 128, "mean_from_the_stack_with_no_layer": -0.119}, "r2SCAN": {"vacuum_step_hafnia_less_silica_eV": -1.912, "slab_gap_eV": 3.935, "highest_filled_state_shares": {"O": 0.94, "Si": 0.03, "Hf": 0.0, "Ta": 0.0, "La": 0.02}, "lowest_empty_state_shares": {"O": 0.4, "Si": 0.0, "Hf": 0.15, "Ta": 0.41, "La": 0.04}, "threshold_shift_V": 0.252, "largest_force_left_eV_per_angstrom": 0.079, "dopants": {"La": {"effective_coordination_number": 4.94, "oxygen_bond_angstrom": 2.402, "share_of_its_oxygens_on_Si": 0.5, "share_of_its_oxygens_on_Hf": 0.33}, "Ta": {"effective_coordination_number": 4.64, "oxygen_bond_angstrom": 1.922, "share_of_its_oxygens_on_Si": 0.0, "share_of_its_oxygens_on_Hf": 0.68}}, "Si_O_Si_bridges": 44, "oxygens_on_one_Si": 8, "O_O_bonds": 0}, "structure_from_the_learned_potentials": {"cell_angstrom": [10.5, 10.5, 30.0], "elements": "O O O O O O Si O O O O Si O Si O O O O O O Si Si O O O Si O O Si Si O O Si O O O Si Si O O O Si O Si O Si O O O O O Si Si Si O O Si Si O Si O Si O Si O O O Si O O O Si O Hf Hf O O Hf O Hf Hf O O Hf O O Hf O O O O O Hf Hf Hf O O O O O O Hf O Hf O O O Hf O Hf O Hf Hf Hf O O Hf O O O O O O Hf O O O O O O O O Hf O O O Hf Hf O O Hf Hf O O O O O Ta La O O O O La La O O O O Ta Ta Ta O O O O La O", "tags": "011100101001001010101011100101000010110010110100011001110010010011011101122211221122222221111111222122221222111221111121211112221121122121222111111111111111111111111111", "positions_angstrom": [[5.513, 0.102, 5.728], [9.759, 0.637, 10.032], [8.131, 6.716, 12.234], [6.426, 8.698, 12.624], [1.048, 9.253, 6.492], [4.401, 6.578, 8.616], [4.3, 3.432, 9.865], [0.268, 1.223, 5.687], [1.864, 9.221, 11.307], [9.171, 1.807, 7.673], [7.974, 6.078, 5.559], [3.058, 1.838, 12.111], [6.774, 4.021, 6.537], [9.333, 6.546, 8.3], [7.189, 10.0, 14.783], [2.059, 8.61, 8.805], [8.818, 8.877, 10.834], [5.366, 3.629, 8.619], [9.458, 6.544, 9.911], [2.837, 3.448, 9.178], [5.183, 7.659, 9.558], [8.251, 4.642, 6.337], [6.166, 6.972, 10.63], [5.709, 0.676, 12.882], [2.992, 5.975, 12.99], [6.03, 10.327, 8.742], [4.247, 4.987, 6.574], [6.381, 0.375, 10.216], [10.263, 1.562, 8.825], [2.596, 8.266, 10.263], [8.074, 7.434, 7.746], [4.642, 2.486, 6.32], [9.298, 1.867, 6.053], [9.106, 3.44, 5.615], [10.309, 10.099, 12.577], [2.879, 0.58, 6.227], [6.638, 1.22, 11.614], [9.258, 7.373, 11.282], [4.71, 0.629, 8.201], [7.489, 8.835, 5.632], [2.916, 0.538, 13.049], [4.408, 0.924, 6.611], [2.354, 6.71, 10.531], [0.932, 8.892, 12.553], [7.22, 0.104, 7.688], [2.749, 5.479, 11.495], [5.75, 8.758, 8.505], [9.016, 5.047, 7.727], [2.831, 7.26, 6.671], [1.741, 1.918, 11.143], [0.087, 7.526, 12.22], [1.318, 0.357, 6.607], [1.547, 7.996, 7.398], [1.55, 3.228, 10.199], [9.077, 1.506, 16.1], [1.501, 4.488, 11.206], [7.268, 7.373, 6.312], [4.265, 6.544, 6.994], [8.119, 0.696, 12.071], [5.257, 3.793, 7.006], [1.049, 0.831, 8.144], [6.552, 7.14, 12.23], [5.643, 7.14, 6.352], [7.098, 10.354, 6.077], [4.267, 2.124, 10.897], [4.162, 8.555, 10.443], [0.276, 7.023, 7.68], [9.247, 10.361, 11.33], [5.728, 6.268, 13.291], [0.195, 3.022, 9.376], [8.124, 0.929, 5.415], [5.967, 9.784, 13.73], [7.503, 4.743, 19.018], [0.43, 1.89, 24.154], [0.43, 7.145, 24.153], [5.683, 3.043, 24.576], [2.136, 3.187, 17.143], [5.762, 3.472, 19.249], [9.184, 8.295, 24.577], [9.181, 9.73, 23.049], [0.465, 0.66, 20.434], [9.196, 9.985, 20.832], [2.175, 8.292, 24.579], [7.43, 7.146, 24.158], [7.43, 0.641, 22.568], [3.929, 0.641, 22.566], [2.18, 4.479, 23.056], [5.681, 8.294, 24.585], [9.181, 5.852, 24.526], [5.673, 4.774, 20.885], [7.522, 2.23, 18.916], [2.054, 7.268, 20.079], [2.842, 10.363, 14.943], [2.424, 8.815, 18.582], [7.456, 0.918, 20.536], [9.216, 7.272, 20.62], [7.434, 3.367, 22.761], [3.93, 5.892, 22.571], [0.433, 5.884, 22.573], [7.36, 10.097, 19.062], [0.432, 3.358, 22.764], [3.93, 7.143, 24.157], [5.677, 0.603, 24.523], [2.179, 9.728, 23.048], [0.56, 9.717, 18.969], [0.43, 8.608, 22.754], [2.183, 5.85, 24.527], [5.682, 4.483, 23.052], [3.959, 4.767, 18.916], [3.887, 0.884, 20.461], [7.336, 7.596, 18.925], [5.68, 9.731, 23.053], [9.184, 4.481, 23.055], [7.407, 6.192, 20.465], [5.643, 7.286, 20.684], [9.202, 4.742, 20.943], [2.272, 3.571, 19.211], [5.63, 9.98, 20.857], [2.178, 3.04, 24.584], [5.747, 9.154, 17.337], [3.931, 3.366, 22.767], [2.039, 2.042, 20.473], [2.195, 4.821, 20.888], [3.913, 6.207, 20.373], [4.244, 4.458, 15.41], [9.179, 0.6, 24.521], [3.931, 8.614, 22.768], [0.43, 0.634, 22.569], [10.383, 7.094, 18.372], [3.955, 2.304, 18.816], [7.429, 5.893, 22.573], [9.28, 2.017, 20.754], [9.114, 8.756, 19.035], [9.181, 3.042, 24.581], [5.678, 5.852, 24.526], [3.929, 10.068, 18.966], [7.431, 1.897, 24.15], [0.391, 6.152, 20.399], [7.429, 8.614, 22.767], [2.179, 0.598, 24.52], [3.929, 1.893, 24.152], [9.135, 3.46, 19.383], [2.209, 10.066, 20.939], [9.866, 7.05, 15.592], [5.683, 2.025, 20.682], [2.533, 9.064, 16.607], [10.167, 4.105, 16.388], [0.172, 2.246, 16.595], [9.594, 9.434, 15.15], [5.776, 3.051, 17.189], [1.926, 6.152, 16.436], [3.296, 3.071, 13.102], [1.573, 8.84, 14.035], [3.61, 6.889, 14.92], [5.313, 3.956, 13.119], [6.66, 2.812, 11.655], [0.41, 4.634, 18.952], [4.074, 1.406, 15.692], [4.19, 4.736, 10.938], [4.003, 3.035, 16.555], [5.7, 8.735, 19.131], [0.168, 5.982, 16.803], [0.062, 2.017, 18.495], [8.915, 9.434, 17.158], [4.131, 7.546, 18.745], [1.167, 0.967, 15.607], [6.908, 0.577, 16.886], [4.582, 9.278, 14.468]]}, "structure_after_r2SCAN": {"cell_angstrom": [10.5, 10.5, 30.0], "elements": "O O O O O O Si O O O O Si O Si O O O O O O Si Si O O O Si O O Si Si O O Si O O O Si Si O O O Si O Si O Si O O O O O Si Si Si O O Si Si O Si O Si O Si O O O Si O O O Si O Hf Hf O O Hf O Hf Hf O O Hf O O Hf O O O O O Hf Hf Hf O O O O O O Hf O Hf O O O Hf O Hf O Hf Hf Hf O O Hf O O O O O O Hf O O O O O O O O Hf O O O Hf Hf O O Hf Hf O O O O O Ta La O O O O La La O O O O Ta Ta Ta O O O O La O", "tags": "011100101001001010101011100101000010110010110100011001110010010011011101122211221122222221111111222122221222111221111121211112221121122121222111111111111111111111111111", "positions_angstrom": [[5.513, 0.102, 5.728], [9.762, 0.628, 10.014], [8.182, 6.708, 12.225], [6.473, 8.695, 12.508], [1.048, 9.253, 6.492], [4.401, 6.578, 8.616], [4.3, 3.442, 9.845], [0.268, 1.223, 5.687], [1.923, 9.198, 11.277], [9.171, 1.807, 7.673], [7.974, 6.078, 5.559], [3.106, 1.828, 12.072], [6.774, 4.021, 6.537], [9.333, 6.546, 8.3], [7.273, 9.984, 14.661], [2.059, 8.61, 8.805], [8.883, 8.855, 10.819], [5.366, 3.629, 8.619], [9.485, 6.518, 9.907], [2.837, 3.448, 9.178], [5.222, 7.634, 9.543], [8.251, 4.642, 6.337], [6.252, 6.931, 10.561], [5.76, 0.674, 12.83], [2.986, 5.994, 12.938], [6.03, 10.327, 8.742], [4.247, 4.987, 6.574], [6.416, 0.36, 10.207], [10.263, 1.562, 8.825], [2.626, 8.224, 10.236], [8.074, 7.434, 7.746], [4.642, 2.486, 6.32], [9.298, 1.867, 6.053], [9.106, 3.44, 5.615], [10.39, 10.096, 12.531], [2.879, 0.58, 6.227], [6.709, 1.208, 11.584], [9.317, 7.353, 11.273], [4.71, 0.629, 8.201], [7.489, 8.835, 5.632], [3.008, 0.497, 12.954], [4.408, 0.924, 6.611], [2.322, 6.674, 10.471], [1.006, 8.876, 12.52], [7.22, 0.104, 7.688], [2.738, 5.472, 11.458], [5.75, 8.758, 8.505], [9.016, 5.047, 7.727], [2.831, 7.26, 6.671], [1.777, 1.9, 11.124], [0.139, 7.518, 12.219], [1.318, 0.357, 6.607], [1.547, 7.996, 7.398], [1.554, 3.213, 10.197], [9.206, 1.598, 15.845], [1.502, 4.458, 11.22], [7.268, 7.373, 6.312], [4.265, 6.544, 6.994], [8.172, 0.657, 12.069], [5.257, 3.793, 7.006], [1.049, 0.831, 8.144], [6.605, 7.131, 12.161], [5.643, 7.14, 6.352], [7.098, 10.354, 6.077], [4.311, 2.147, 10.878], [4.194, 8.469, 10.472], [0.276, 7.023, 7.68], [9.299, 10.339, 11.311], [5.759, 6.271, 13.212], [0.192, 3.017, 9.386], [8.124, 0.929, 5.415], [6.032, 9.764, 13.635], [7.656, 4.954, 18.774], [0.573, 2.132, 23.924], [0.574, 7.387, 23.922], [5.826, 3.286, 24.345], [2.233, 3.272, 16.948], [5.934, 3.69, 18.983], [9.328, 8.537, 24.346], [9.325, 9.972, 22.818], [0.594, 0.89, 20.194], [9.326, 10.231, 20.623], [2.319, 8.535, 24.348], [7.573, 7.389, 23.927], [7.573, 0.883, 22.337], [4.073, 0.883, 22.335], [2.324, 4.722, 22.825], [5.824, 8.537, 24.354], [9.324, 6.095, 24.295], [5.829, 4.989, 20.652], [7.68, 2.439, 18.684], [2.188, 7.474, 19.922], [2.949, 10.385, 14.856], [2.566, 9.034, 18.49], [7.605, 1.154, 20.309], [9.354, 7.503, 20.468], [7.577, 3.609, 22.53], [4.074, 6.134, 22.34], [0.577, 6.126, 22.342], [7.483, 10.304, 18.876], [0.575, 3.6, 22.533], [4.073, 7.385, 23.926], [5.821, 0.845, 24.292], [2.323, 9.97, 22.817], [0.675, 9.9, 18.793], [0.574, 8.85, 22.524], [2.326, 6.093, 24.296], [5.825, 4.726, 22.821], [4.122, 4.985, 18.689], [4.032, 1.117, 20.228], [7.485, 7.797, 18.739], [5.823, 9.974, 22.823], [9.328, 4.724, 22.824], [7.561, 6.396, 20.241], [5.8, 7.498, 20.497], [9.344, 4.961, 20.696], [2.436, 3.808, 18.971], [5.758, 10.21, 20.654], [2.322, 3.282, 24.353], [5.889, 9.309, 17.16], [4.074, 3.608, 22.536], [2.182, 2.259, 20.202], [2.344, 5.028, 20.666], [4.069, 6.408, 20.168], [4.329, 4.497, 15.273], [9.323, 0.842, 24.29], [4.075, 8.857, 22.537], [0.573, 0.876, 22.339], [10.475, 7.248, 18.225], [4.098, 2.527, 18.553], [7.573, 6.136, 22.342], [9.423, 2.262, 20.537], [9.248, 8.958, 18.864], [9.324, 3.285, 24.35], [5.822, 6.095, 24.295], [4.09, 10.313, 18.744], [7.574, 2.139, 23.92], [0.516, 6.364, 20.186], [7.573, 8.857, 22.536], [2.322, 0.84, 24.289], [4.073, 2.135, 23.921], [9.284, 3.662, 19.125], [2.362, 10.284, 20.691], [9.927, 7.092, 15.474], [5.82, 2.256, 20.418], [2.642, 9.146, 16.526], [10.2, 4.19, 16.307], [0.281, 2.333, 16.394], [9.656, 9.426, 14.99], [5.921, 3.15, 16.959], [2.013, 6.212, 16.332], [3.331, 3.048, 13.084], [1.651, 8.848, 13.995], [3.723, 6.898, 14.819], [5.372, 3.942, 13.01], [6.756, 2.796, 11.6], [0.572, 4.819, 18.724], [4.254, 1.4, 15.556], [4.186, 4.752, 10.904], [4.11, 3.043, 16.39], [5.849, 8.942, 18.951], [0.259, 6.056, 16.696], [0.139, 2.115, 18.286], [9.025, 9.61, 17.007], [4.26, 7.768, 18.605], [1.326, 1.042, 15.48], [7.051, 0.742, 16.668], [4.664, 9.247, 14.381]]}, "run_times": ["melt and quench of 2 cells with the learned potential PET-MAD, 64 runs (168 atoms): 2,310 to 6,753 s each on 4 vCPUs (AMD EPYC, Intel Xeon).", "r²SCAN relaxation, 128 runs (168 atoms): 128 to 709 s each on 16 vCPUs (AMD EPYC, Intel Xeon).", "HSE06 single point, 4 runs (168 atoms): 451 to 754 s each on 16 vCPUs (AMD EPYC)."]}